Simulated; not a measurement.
{"formula": "Cu4Au3Zn2", "space_group": "P-1", "property": "relaxed structure and formation energy", "method": {"name": "r²SCAN", "program": "our DFT code", "known_error": "On alloys and other crystals with few anions or none in our tests, it missed measured formation enthalpies by 0.05 eV per atom and volumes by 1.5% on average. Its competing phases and elements may have used any of our builds. Put on one zero, their energies agreed within 0.13 meV per atom in nine of ten, but about one magnetic run in fifty ended in another state."}, "notes": ["The values with spin–orbit coupling rest on a further run, with no atom moved. All the others leave it out. In our tests on six compounds, our DFT code and VASP differed by 0.01 eV per atom on average in the coupling's effect on the formation energy.", "The hull is built from a list of measured and predicted phases of these elements, in the same method. Most of those were relaxed by a learned potential and then loosely by DFT, which in a few left the potential's cell as it was.", "In our tests the cohesive energies of 22 transition metals missed by 0.4 eV per atom on average, and a compound carries its elements' errors in proportion.", "The states at the Fermi level are averaged over about 0.1 eV.", "A label such as Cu1 counts that element's sites, in the structure's order.", "The formation energy is relative to fcc Cu, fcc Au and hcp Zn.", "Our list of phases has no other structure of this formula, so none was compared."], "structure": {"cell": {"a": 4.612, "b": 4.695, "c": 7.132, "alpha": 71.22, "beta": 73.76, "gamma": 60.97}, "sites": [["Cu", "2i", 0.1136, 0.7809, 0.6663], ["Cu", "2i", 0.3227, 0.3476, 1.0006], ["Au", "1a", 0, 0, 0], ["Au", "2i", 0.4566, 0.1284, 0.668], ["Zn", "2i", 0.2246, 0.5396, 0.3253]], "relaxed_in": "r²SCAN", "before_relaxation": {"source": "a calculated one from the Alexandria database", "space_group": "P-1", "cell": {"a": 4.459, "b": 4.97, "c": 6.913, "alpha": 73.7, "beta": 79.86, "gamma": 63.43}, "sites": [["Cu", "2i", 0.1288, 0.7679, 0.6612], ["Cu", "2i", 0.3171, 0.3626, 0.9994], ["Au", "1a", 0, 0, 0], ["Au", "2i", 0.4615, 0.1196, 0.6746], ["Zn", "2i", 0.2198, 0.5358, 0.3284]]}}, "values": {"formation_energy_eV_per_atom": -0.107, "energy_above_hull_meV_per_atom": 17, "cohesive_energy_eV_per_atom": 3.31, "band_gap_eV": 0.0, "states_at_fermi_level_per_eV_per_atom": 0.27, "unenhanced_sommerfeld_coefficient_mJ_per_K2_per_mol_of_atoms": 0.64, "density_g_per_cm3": 12.82, "volume_Å3_per_atom": 14.05, "magnetic_order": "none", "formation_energy_with_spin_orbit_eV_per_atom": -0.118, "band_gap_with_spin_orbit_eV": 0.0, "states_at_fermi_level_with_spin_orbit_per_eV_per_atom": 0.28, "dimensions_of_bonding": 3, "is_polar": false, "nearest_neighbours_Å": {"Cu–Zn": 2.6, "Au–Zn": 2.63}, "neighbours": {"Cu1": "4 Zn at 2.62 to 2.82 Å, 3 Cu (1 at 2.65, 1 at 2.67 and 1 at 2.76 Å) and 5 Au at 2.65 to 2.77 Å [cuboctahedron]", "Cu2": "2 Zn at 2.60 and 2.76 Å, 5 Cu at 2.60 to 2.86 Å and 5 Au at 2.68 to 2.73 Å [cuboctahedron]", "Au1": "2 Zn at 2.66 Å, 8 Cu at 2.68 to 2.73 Å and 2 Au at 2.82 Å [cuboctahedron]", "Au2": "4 Zn at 2.63 to 2.74 Å, 6 Cu at 2.65 to 2.77 Å and 2 Au at 2.82 and 2.87 Å [cuboctahedron]", "Zn": "6 Cu at 2.60 to 2.82 Å, 5 Au at 2.63 to 2.74 Å and 1 Zn at 2.81 Å [cuboctahedron]"}, "lowest_mixture_of_other_formulas": [{"formula": "Cu2AuZn", "space_group": "P4/mmm", "share_of_atoms": 0.556, "formation_energy_eV_per_atom": -0.124, "structure_is_from": "Alexandria"}, {"formula": "CuAu2Zn", "space_group": "Fm-3m", "share_of_atoms": 0.333, "formation_energy_eV_per_atom": -0.153, "structure_is_from": "the Materials Project"}, {"formula": "Cu3Au", "space_group": "Pm-3m", "share_of_atoms": 0.111, "formation_energy_eV_per_atom": -0.041, "structure_is_from": "the Materials Project"}], "energy_above_that_mixture_meV_per_atom": 17}, "notes_on_the_results": {"notes": ["DFT reaches this structure both by itself and after a learned potential has taken the relaxation's first steps. No distortion of lower symmetry was looked for, except any that an order of spins or orbitals brings, so the crystal may be unstable against one.", "No lower state came from starting with parallel spins."]}, "run_times": {"relaxation_and_ground_state": ["The learned potential PET-MAD, first guess at the structure, which DFT may not use (9 atoms): 13 s on 4 vCPUs (Intel Xeon).", "Our DFT code, r²SCAN single point, 2 runs (9 atoms, spin-polarised): 18 s (75 k-points) and 21 s (90 k-points) on 4 vCPUs (AMD EPYC).", "Our DFT code, r²SCAN single point, 4 runs (9 atoms): from 8 s (288 k-points, light settings) to 28 s (792 k-points) on 16 vCPUs (AMD EPYC), summing to 60 s.", "Our DFT code, r²SCAN relaxation, 5 runs (9 atoms): from 11 s (120 k-points, 6 steps) to 50 s (792 k-points, 6 steps) on 16 vCPUs (AMD EPYC), summing to 1.9 min.", "Our DFT code, r²SCAN single point with band energies (9 atoms, 420 k-points, bands at 818 k-points): 25 s on 16 vCPUs (AMD EPYC).", "Our DFT code, r²SCAN single point with density of states (9 atoms, 168 k-points, 1,344-point k-mesh for the density of states): 15 s on 16 vCPUs (AMD EPYC).", "Our DFT code, r²SCAN+SOC single point with density of states (9 atoms, 168 k-points, 1,344-point k-mesh for the density of states): 74 s on 16 vCPUs (AMD EPYC).", "Together these used 81 vCPU-minutes."]}}